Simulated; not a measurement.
{"formula": "C18H20N2S2", "space_group": "P-1", "property": "electric field gradients and quadrupole couplings", "method": {"name": "r²SCAN+rVV10", "program": "dft", "known_error": "In our tests on 74 crystals, 83 quadrupole couplings of various elements lay typically 10% from the measured ones, and within 25% four times in five, though small ones can be far off."}, "notes": ["The gradients are for atoms at rest. Vzz is the tensor's principal value of largest size. A coupling is the size of eQVzz/h, for the isotope's tabulated quadrupole moment Q (Stone, IAEA, INDC(NDS)-0833, 2021). A site's number counts its element's sites in the structure's order.", "Our tests had no ²H, and no ¹⁴N in a molecule. Where water or a CH₃, NH₃ or NH₄ group turns, a measured coupling is an average, and can be far smaller.", "The remaining notes are on the crystal's structure and ground state.", "In a crystal of molecules, the gap in r²SCAN+rVV10 was typically 35 to 45% narrower than by G₀W₀ in our tests."], "caution": "Some of these results are doubtful; see the notes after them.", "structure": {"cell": {"a": 4.736, "b": 6.931, "c": 12.212, "alpha": 86.86, "beta": 85.13, "gamma": 75.97}, "sites": [["C", "2i", 0.0466, 0.4419, 0.0532], ["C", "2i", 0.2053, 0.2713, 0.5162], ["C", "2i", 0.2347, 0.7207, 0.8263], ["C", "2i", 0.2525, 0.0047, 0.331], ["C", "2i", 0.2578, 0.8559, 0.2589], ["C", "2i", 0.4023, 0.02, 0.8653], ["C", "2i", 0.406, 0.8672, 0.7945], ["C", "2i", 0.4211, 0.1433, 0.3061], ["C", "2i", 0.431, 0.8426, 0.1605], ["H", "2i", 0.0223, 0.5459, 0.1204], ["H", "2i", -0.0218, 0.2908, 0.4981], ["H", "2i", 0.1148, 0.0131, 0.4067], ["H", "2i", 0.1243, 0.7504, 0.2796], ["H", "2i", 0.2186, 0.3764, 0.5777], ["H", "2i", 0.2139, 0.6192, 0.7627], ["H", "2i", 0.2786, 0.3671, 0.0415], ["H", "2i", 0.2627, 0.0282, 0.9409], ["H", "2i", 0.294, 0.1211, 0.5485], ["H", "2i", 0.4299, 0.7285, 0.1035], ["N", "2i", 0.117, 0.7076, 0.9231], ["S", "2i", 0.4247, 0.3309, 0.3977]], "relaxed_in": "r²SCAN+rVV10", "starting_structure": "a measured one from the Crystallography Open Database"}, "values": {"sites": {"C1": {"Vzz_1e21_V_per_m2": 1.97, "asymmetry": 0.46}, "C2": {"Vzz_1e21_V_per_m2": 2.66, "asymmetry": 0.06}, "C3": {"Vzz_1e21_V_per_m2": 3.19, "asymmetry": 0.18}, "C4": {"Vzz_1e21_V_per_m2": 2.11, "asymmetry": 0.31}, "C5": {"Vzz_1e21_V_per_m2": 3.21, "asymmetry": 0.15}, "C6": {"Vzz_1e21_V_per_m2": 3.47, "asymmetry": 0.19}, "C7": {"Vzz_1e21_V_per_m2": 1.89, "asymmetry": 0.39}, "C8": {"Vzz_1e21_V_per_m2": -2.62, "asymmetry": 0.3}, "C9": {"Vzz_1e21_V_per_m2": 2.89, "asymmetry": 0.06}, "H1": {"Vzz_1e21_V_per_m2": 2.59, "asymmetry": 0.05, "isotope": "2H", "quadrupole_coupling_size_MHz": 0.179, "highest_NQR_line_MHz": 0.137}, "H2": {"Vzz_1e21_V_per_m2": 2.71, "asymmetry": 0.02, "isotope": "2H", "quadrupole_coupling_size_MHz": 0.187, "highest_NQR_line_MHz": 0.141}, "H3": {"Vzz_1e21_V_per_m2": 2.96, "asymmetry": 0.09, "isotope": "2H", "quadrupole_coupling_size_MHz": 0.204, "highest_NQR_line_MHz": 0.158}, "H4": {"Vzz_1e21_V_per_m2": 2.89, "asymmetry": 0.07, "isotope": "2H", "quadrupole_coupling_size_MHz": 0.2, "highest_NQR_line_MHz": 0.153}, "H5": {"Vzz_1e21_V_per_m2": 2.79, "asymmetry": 0.05, "isotope": "2H", "quadrupole_coupling_size_MHz": 0.193, "highest_NQR_line_MHz": 0.147}, "H6": {"Vzz_1e21_V_per_m2": 2.56, "asymmetry": 0.09, "isotope": "2H", "quadrupole_coupling_size_MHz": 0.177, "highest_NQR_line_MHz": 0.137}, "H7": {"Vzz_1e21_V_per_m2": 2.67, "asymmetry": 0.03, "isotope": "2H", "quadrupole_coupling_size_MHz": 0.184, "highest_NQR_line_MHz": 0.139}, "H8": {"Vzz_1e21_V_per_m2": 2.76, "asymmetry": 0.04, "isotope": "2H", "quadrupole_coupling_size_MHz": 0.191, "highest_NQR_line_MHz": 0.145}, "H9": {"Vzz_1e21_V_per_m2": 2.78, "asymmetry": 0.03, "isotope": "2H", "quadrupole_coupling_size_MHz": 0.192, "highest_NQR_line_MHz": 0.146}, "H10": {"Vzz_1e21_V_per_m2": 2.88, "asymmetry": 0.08, "isotope": "2H", "quadrupole_coupling_size_MHz": 0.199, "highest_NQR_line_MHz": 0.153}, "N": {"Vzz_1e21_V_per_m2": -9.33, "asymmetry": 0.27, "Vzz_axis": "at 52° to its shortest bond (to C)", "isotope": "14N", "quadrupole_coupling_size_MHz": 4.61, "highest_NQR_line_MHz": 3.77}, "S": {"Vzz_1e21_V_per_m2": -22.7, "asymmetry": 0.8, "isotope": "33S", "quadrupole_coupling_size_MHz": 38.1, "highest_NQR_line_MHz": 21.0}}}, "ground_state": {"method": "r²SCAN+rVV10", "program": "dft", "energy_above_hull_meV_per_atom": 183, "magnetic_order": "none"}, "notes_on_the_results": {"notes": ["By Löwdin's projections, N's p orbital along the axis of Vzz holds 1.60 electrons, and the two across it 1.14 each on average. These counts move charge from anions to cations, so they compare only between sites with like neighbours, and to about 0.03 electron. In our tests such counts followed large changes of a gradient, but not always those of about 10%.", "Where the asymmetry is near 1, Vzz's sign and axis say little.", "The remaining notes are on the crystal's structure and ground state.", "Its volume ends 8% smaller than in the measured structure from which it began. The calculation leaves out thermal and zero-point expansion."]}, "run_times": {"this_property": ["r²SCAN+rVV10 single point with electric field gradients (42 atoms, 120 k-points): 12 s on 16 vCPUs (AMD EPYC).", "r²SCAN+rVV10 single point (42 atoms, 120 k-points): 32 s on 16 vCPUs (AMD EPYC).", "Together these used 12 vCPU-minutes."]}}